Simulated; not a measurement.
{"material": "amorphous Al₅₉Si₃₃Sr₈ oxide", "family": "silicate glasses and oxynitrides", "design": {"base": "Al", "second": "Si", "second_percent": 33, "third": "Sr", "third_percent": 8, "fourth": null, "fourth_percent": 0, "nitrogen": 0}, "nominal_atomic_percent": {"Al": 22.48, "O": 61.9, "Si": 12.57, "Sr": 3.05}, "method": "One cell of this glass, which learned potentials quenched from the melt and DFT then relaxed. One cell's values scatter about the glass's. Springs kept the hot anions from pairing. So fast a quench leaves more disorder than a real glass has, and the composition may really crystallise or unmix. VASP then calculated the cells in r²SCAN+rVV10 at one k-point, without spin. A cell counts as relaxed if no force is over 0.15 eV/Å. A learned potential proposes how the ions follow a strain or a field, and directions in which it slides are pinned. That can leave one cell's modulus a fifth too high. The moduli are Voigt's averages, an upper bound. Neighbours are counted within 1.32 times the cation's usual distance to its three nearest anions, and their means are over the cations. The mean bond length averages each kind of bond's median. The formation energy is from the elements' crystals and molecules, whose runs had their own cutoff and k-meshes, with no correction. The electrons' responses are plain r²SCAN's. The spectrum is of independent electrons on a finer mesh, with the empty bands raised by HSE06's shift. Tauc's line is fitted where α is 30,000 to 200,000 per cm, and no gap is given where it ends well below the cells' lowest transitions. The index is at 633 nm, from ε∞ in a finite field, with that spectrum's dispersion.", "check_against_measurements": {"summary": "Against measurements on dense films and bulk glasses of oxides and oxynitrides, this method's mean error, and its root-mean-square error in a change, were: density 1% low and 5% (45 cases); Young's modulus 18% low and 21% (29 cases); index 1% high and 3% (34 cases); dielectric constant κ 3% low and 37% (76 cases); Tauc gap 13% low and 23% (31 cases, and 1 with no value). Over amorphous materials of all sorts, they were 1% high and 2% for 50 bond lengths, and 1% high and 13% for 53 coordination numbers. No formation energy or thermal conductivity was compared.", "properties": {"density": {"bar": "met", "least_change_taken_as_resolved": "12%"}, "Young's modulus": {"bar": "missed, with an error in a change of 21% (23% among films), against a bar of 11% and 64% for predicting no change", "least_change_taken_as_resolved": "26%"}, "refractive index": {"bar": "missed, with an error in a change of 4.1% among films, against a bar of 3.5% and 19% for predicting no change", "least_change_taken_as_resolved": "7%"}, "dielectric constant κ": {"bar": "missed, with an error in a change of 37% (45% among films), against a bar of 15% and 90% for predicting no change", "least_change_taken_as_resolved": "45%"}, "Tauc gap": {"bar": "missed, with an error in a change of 23%, against a bar of 9% and 39% for predicting no change", "least_change_taken_as_resolved": "26%"}, "mean bond length": {"bar": "missed, with an error in a change of 2.7% among films, against a bar of 2% and 22% for predicting no change", "least_change_taken_as_resolved": "4%"}, "mean coordination number": {"bar": "missed, with an error in a change of 13% (15% among films), against a bar of 10% and 69% for predicting no change", "least_change_taken_as_resolved": "17%"}}}, "atoms_in_the_cell": {"Al": 22, "O": 60, "Si": 12, "Sr": 3}, "density_g_per_cm3": 2.976, "youngs_modulus_gpa": 91.412, "mean_coordination": 4.541, "mean_bond_length_angstrom": 1.855, "formation_energy_ev_per_atom": -3.122, "bulk_modulus_gpa": 77.771, "shear_modulus_gpa": 35.048, "failures": [], "structure_from_the_learned_potential": {"cubic_cell_side_angstrom": 10.642, "positions_angstrom": {"Al": [[7.873, 3.418, 0.734], [6.692, 9.528, 3.711], [3.735, 6.022, 5.068], [5.008, 8.416, 7.537], [9.326, 8.745, 4.629], [3.485, 5.735, 8.093], [3.541, 0.509, 8.874], [4.845, 4.472, 0.989], [8.466, 8.35, 7.774], [3.615, 8.779, 4.677], [0.503, 10.348, 8.954], [4.2, 7.555, 10.429], [10.345, 2.763, 10.097], [8.438, 0.788, 10.263], [8.799, 0.889, 2.916], [1.078, 10.235, 3.246], [1.092, 6.767, 6.646], [0.762, 5.379, 9.408], [1.164, 1.838, 1.676], [5.075, 1.904, 0.557], [10.477, 7.754, 9.607], [6.148, 10.251, 9.025]], "O": [[5.017, 0.808, 9.884], [10.214, 3.115, 1.388], [8.573, 4.951, 0.132], [9.16, 2.4, 3.871], [2.489, 4.753, 9.269], [4.809, 4.727, 7.701], [2.119, 2.761, 2.805], [7.935, 4.002, 2.415], [3.832, 3.179, 0.177], [0.794, 6.775, 8.354], [8.455, 9.9, 3.605], [9.911, 9.158, 8.434], [2.869, 8.302, 0.549], [4.093, 7.286, 8.655], [5.49, 8.748, 10.278], [7.602, 9.879, 10.355], [9.991, 7.308, 3.837], [2.358, 10.156, 4.693], [6.83, 6.321, 6.902], [8.13, 1.444, 1.271], [5.502, 5.652, 4.83], [2.186, 10.391, 9.64], [9.132, 2.221, 7.049], [8.108, 5.599, 4.797], [1.532, 8.382, 6.303], [6.155, 3.329, 0.497], [2.092, 0.28, 1.556], [4.252, 2.06, 4.344], [7.504, 7.326, 0.655], [8.999, 8.076, 6.177], [1.08, 0.25, 7.168], [10.287, 4.791, 3.487], [10.63, 5.634, 5.871], [2.66, 5.936, 6.584], [0.34, 6.386, 0.096], [6.906, 7.997, 4.595], [6.579, 5.733, 9.358], [10.17, 0.97, 9.801], [6.754, 8.876, 7.926], [6.638, 0.914, 3.843], [2.993, 4.446, 4.579], [0.01, 9.952, 4.802], [2.959, 2.171, 8.478], [1.438, 2.592, 10.633], [4.744, 1.083, 1.994], [1.163, 8.835, 2.264], [3.114, 7.262, 3.96], [4.405, 6.043, 0.588], [4.463, 7.948, 5.982], [8.512, 2.715, 9.753], [7.346, 0.985, 8.63], [4.856, 9.935, 4.061], [4.581, 10.092, 7.924], [10.588, 0.783, 2.56], [6.383, 9.228, 2.054], [4.612, 3.951, 2.626], [8.812, 7.069, 9.089], [7.09, 3.667, 7.655], [0.398, 9.161, 10.526], [0.098, 3.896, 8.827]], "Si": [[8.027, 2.412, 8.131], [5.033, 0.859, 3.53], [6.339, 5.097, 7.896], [1.772, 9.467, 0.771], [1.207, 9.881, 5.923], [3.435, 3.308, 3.547], [9.708, 5.912, 4.57], [9.448, 3.589, 2.796], [2.667, 3.145, 9.708], [6.796, 6.541, 5.249], [7.902, 6.231, 10.171], [6.787, 8.775, 0.625]], "Sr": [[0.564, 2.989, 6.478], [6.715, 3.397, 4.475], [1.509, 6.539, 2.253]]}}, "structure_relaxed_by_dft": {"cubic_cell_side_angstrom": 10.631, "positions_angstrom": {"Al": [[7.866, 3.409, 0.731], [6.688, 9.513, 3.712], [3.729, 6.01, 5.067], [5.008, 8.4, 7.526], [9.327, 8.745, 4.623], [3.485, 5.723, 8.086], [3.538, 0.507, 8.856], [4.841, 4.465, 0.998], [8.457, 8.342, 7.761], [3.614, 8.761, 4.669], [0.503, 10.341, 8.943], [4.196, 7.545, 10.418], [10.333, 2.763, 10.077], [8.431, 0.783, 10.257], [8.774, 0.89, 2.921], [1.085, 10.239, 3.231], [1.092, 6.765, 6.64], [0.753, 5.379, 9.401], [1.144, 1.85, 1.678], [5.073, 1.898, 0.551], [10.459, 7.755, 9.595], [6.143, 10.235, 9.013]], "O": [[5.015, 0.801, 9.869], [10.202, 3.104, 1.387], [8.58, 4.935, 0.129], [9.132, 2.402, 3.876], [2.481, 4.752, 9.255], [4.802, 4.708, 7.697], [2.104, 2.755, 2.82], [7.922, 4.004, 2.407], [3.831, 3.176, 0.176], [0.781, 6.775, 8.344], [8.45, 9.884, 3.598], [9.895, 9.158, 8.419], [2.87, 8.303, 0.539], [4.092, 7.274, 8.643], [5.492, 8.731, 10.262], [7.604, 9.862, 10.35], [9.987, 7.309, 3.828], [2.364, 10.151, 4.685], [6.822, 6.309, 6.897], [8.115, 1.446, 1.272], [5.489, 5.638, 4.829], [2.186, 10.388, 9.647], [9.142, 2.199, 7.043], [8.099, 5.592, 4.79], [1.532, 8.374, 6.281], [6.149, 3.323, 0.503], [2.076, 0.295, 1.556], [4.249, 2.047, 4.348], [7.499, 7.304, 0.665], [8.997, 8.065, 6.165], [1.095, 0.249, 7.175], [10.276, 4.788, 3.482], [10.622, 5.632, 5.863], [2.653, 5.931, 6.583], [0.333, 6.391, 0.097], [6.898, 7.99, 4.596], [6.575, 5.714, 9.353], [10.165, 0.972, 9.797], [6.749, 8.866, 7.911], [6.639, 0.907, 3.832], [2.991, 4.424, 4.61], [0.015, 9.956, 4.799], [2.958, 2.167, 8.464], [1.433, 2.608, 10.623], [4.739, 1.077, 1.988], [1.156, 8.835, 2.251], [3.104, 7.245, 3.953], [4.4, 6.034, 0.586], [4.455, 7.927, 5.975], [8.5, 2.703, 9.738], [7.342, 0.973, 8.62], [4.854, 9.916, 4.058], [4.57, 10.071, 7.912], [10.566, 0.792, 2.568], [6.374, 9.211, 2.056], [4.598, 3.943, 2.633], [8.797, 7.071, 9.079], [7.095, 3.658, 7.63], [0.393, 9.16, 10.509], [0.091, 3.898, 8.809]], "Si": [[8.024, 2.4, 8.115], [5.029, 0.849, 3.524], [6.335, 5.082, 7.888], [1.774, 9.473, 0.755], [1.213, 9.881, 5.916], [3.424, 3.299, 3.56], [9.696, 5.912, 4.561], [9.434, 3.585, 2.796], [2.667, 3.145, 9.695], [6.783, 6.531, 5.244], [7.901, 6.216, 10.162], [6.786, 8.757, 0.63]], "Sr": [[0.571, 3.023, 6.458], [6.7, 3.391, 4.468], [1.493, 6.544, 2.25]]}}, "run_times": ["melt and quench on the learned potential PET-MAD-S 1.6 (with VASP's single points, to correct its pressure), 6 runs (97 to 100 atoms): 2,839 to 3,042 s each on 4 vCPUs (Intel Xeon).", "r²SCAN+rVV10 relaxation in VASP, 6 runs (97 to 100 atoms): 169 to 435 s each on 16 vCPUs (AMD EPYC, Intel Xeon).", "r²SCAN response to a field in VASP, 4 runs (97 to 100 atoms): 536 to 1,272 s each on 16 vCPUs (AMD EPYC, Intel Xeon).", "r²SCAN+rVV10 force constants in VASP, 4 runs (97 to 100 atoms): 518 to 617 s each on 16 vCPUs (AMD EPYC, Intel Xeon).", "r²SCAN+rVV10 elastic constants in VASP, 6 runs (97 to 100 atoms): 568 to 1,647 s each on 16 vCPUs (AMD EPYC, Intel Xeon).", "HSE06 levels in VASP, 4 runs (97 to 100 atoms): 119 to 171 s each on 16 vCPUs (AMD EPYC, Intel Xeon).", "r²SCAN optical spectrum in VASP, 4 runs (97 to 100 atoms): 369 to 944 s each on 16 vCPUs (AMD EPYC, Intel Xeon)."]}